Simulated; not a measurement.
{"title": "The residual resistivity of Ta (bcc) with Al on sites of Ta, 12.0 for each 100 of all its sites", "composition, at.%": {"Ta": 88.0, "Al": 12.0}, "the perfect crystal": "Ta (bcc), Im-3m (229)", "series": ["The residual resistivity of Ta (bcc) with Al on sites of Ta", "The residual resistivity of Ta (bcc) with defects, about 12 for each 100 of all the crystal's sites", "The residual resistivity of metals with Al on sites of the host, about 12 for each 100 of all the crystal's sites"], "method": "The Kubo–Greenwood formula, summed by our own script on the levels and velocities of plane-wave PAW DFT in VASP 6.6.1, in r²SCAN, PBEsol and LDA, all on structures that PBEsol relaxed at 400 eV on 2×2×2 k-points. Each method has one self-consistent run on each cell, on 8 other inequivalent k-points, at 400 eV, with a Gaussian smearing of 0.1 eV and the PBE PAW datasets Al and Ta. The runs have no spin, and no moments were tried. A periodic cell conducts perfectly by itself, so each one's conductivity, as a mean over directions, was summed with an added scattering rate η of 0.1 to 0.5 eV (a Lorentzian's half width), and fitted to 1/(ρ + aη) + cη. The result is the cells' mean ρ, and the extrapolation is our own. The atoms are at rest, so it leaves out phonons, as well as grain boundaries, surfaces, spin–orbit coupling and localisation beyond the cell.", "structures found by": "Three supercells of different shapes each had 200 Ta sites. In each, 24 random Ta atoms were replaced by Al. Each cell was shaken and relaxed on the learned potential PET-MAD, and PBEsol then relaxed its atoms and its cell. The disorder is frozen in, and wasn't annealed. We didn't calculate whether the crystal would hold so much, or would hold it in this form, so a real film may instead have other defects, clusters or a second phase.", "our tests": "We compared about 680 of our results with about 3 defects for each 100 sites, in PBEsol, with the dilute limit by another method and program, which they needn't match exactly. In hosts with ample carriers, about 530 defects with no spin gave a median of 0.99 times that limit, with four fifths between 0.78 and 1.22 times, and all between 0.3 and 2.5. Another 70 weak scatterers, whose limit is under 5 µΩ·cm, gave 0.8 to 2.3 times, and 34 that were run with spin 0.2 to 1.9. In semimetals and other hosts with few carriers, 46 gave 0.1 to 3.3 times. That leaves out the cases that we call unresolved and ten whose guests lay in another place, and no larger amount was compared. The functionals share these errors, so their spread is no bound on them.", "lab check": "This method narrowly passed its lab check on crystals. r²SCAN (or PBEsol, for three with moments) was off by a factor of 1.32 on average, where our limit for passing is 1.35, against the measured residual resistivities of 21 crystals with 2 to 26% of vacancies or solutes. It gave 0.6 to 1.3 times the measured value, but 3.5 times for one nitride whose perfect crystal is unstable. It put in the right order all ten pairs that differ only in amount, and whose measured values differ by over 20%. None had interstitials or exchanged atoms, and none was of NiAl, TiN, Ru, Mo, Rh or Ir.", "results": {"r²SCAN": {"the residual resistivity, in µΩ·cm": 61.5, "the same from each cell alone, µΩ·cm": [65.6, 63.6, 55.2], "the same from η of 0.2 to 0.6 eV, µΩ·cm": 62.0, "the same for the perfect crystal, which should give zero, µΩ·cm": 0.0, "states at the Fermi level, per eV and atom": 0.98, "the perfect crystal's states there": 1.2}, "PBEsol": {"the residual resistivity, in µΩ·cm": 58.6, "the same from each cell alone, µΩ·cm": [62.8, 59.9, 53.2], "the same from η of 0.2 to 0.6 eV, µΩ·cm": 59.1, "the same for the perfect crystal, which should give zero, µΩ·cm": 0.0, "states at the Fermi level, per eV and atom": 1.0, "the perfect crystal's states there": 1.3}, "LDA": {"the residual resistivity, in µΩ·cm": 57.2, "the same from each cell alone, µΩ·cm": [61.3, 58.3, 51.9], "the same from η of 0.2 to 0.6 eV, µΩ·cm": 57.7, "the same for the perfect crystal, which should give zero, µΩ·cm": 0.0, "states at the Fermi level, per eV and atom": 1.0, "the perfect crystal's states there": 1.3}}, "the methods' range, as % of their mean": 7, "the resistivity over the number of defects for each 100 of all the sites, µΩ·cm": {"r²SCAN": 5.1, "PBEsol": 4.9, "LDA": 4.8}, "each element's rough share of the states at the Fermi level within the atoms' spheres, in r²SCAN, %": {"Ta": 100, "Al": 0}, "the relaxed cells, in PBEsol": {"density, g/cm³": 15.6, "the perfect crystal's density, g/cm³": 17.1, "swelling over the perfect crystal with as many sites, % by volume (unsure by 0.5 points or more)": -1.2, "the largest principal strain of any cell against the perfect crystal, at equal volumes, % (unsure by up to 2 points)": 0.7, "rms move of the atoms from their sites, Å": 0.07, "shortest and typical distance from an atom of the first element to the nearest of the second, Å": {"Al–Al": [2.73, 3.19], "Al–Ta": [2.71, 2.79], "Ta–Ta": [2.72, 2.79]}}, "the first cell": {"vectors, Å": [[-3.242, -6.489, -13.138], [3.247, -12.996, 6.576], [-14.602, -1.623, 4.93]], "atoms, Å": [["Al", -1.46, -14.66, -8.19], ["Al", -12.94, -12.96, -6.43], ["Al", -12.95, -19.52, 0.22], ["Al", -9.75, -16.24, -3.1], ["Al", -14.51, -14.6, -1.74], ["Al", -9.79, -9.77, -6.64], ["Al", -1.66, -8.14, -8.21], ["Al", 0.01, -13.0, -3.26], ["Al", -6.46, -16.26, 3.28], ["Al", -0.01, -12.97, 0.14], ["Al", -14.67, -8.06, -1.7], ["Al", -13.04, -9.76, -0.17], ["Al", -3.21, -6.56, -3.43], ["Al", -3.24, -12.99, 3.34], ["Al", -12.96, -9.74, 3.46], ["Al", -11.28, -11.39, 5.04], ["Al", -3.25, -6.53, 0.14], ["Al", -6.52, -13.12, 6.55], ["Al", -9.95, -6.49, 3.09], ["Al", -6.36, -6.49, 3.25], ["Al", -1.6, -1.56, -1.63], ["Al", -9.65, -12.95, 9.66], ["Al", -6.55, -9.54, 6.35], ["Al", -1.76, -8.12, 4.91], ["Ta", -9.8, -19.47, -3.31], ["Ta", -8.21, -17.82, -4.95], ["Ta", -6.54, -16.25, -6.53], ["Ta", -6.53, -19.48, -3.27], ["Ta", -4.94, -17.85, -4.93], ["Ta", -3.2, -16.19, -6.58], ["Ta", -1.59, -17.82, -4.92], ["Ta", -14.57, -14.62, -4.92], ["Ta", -14.49, -17.97, -1.64], ["Ta", -12.92, -16.3, -3.32], ["Ta", -11.26, -14.63, -4.88], ["Ta", -9.76, -12.99, -6.62], ["Ta", -8.06, -11.36, -8.2], ["Ta", -6.47, -9.71, -9.86], ["Ta", -4.85, -8.1, -11.52], ["Ta", -11.45, -17.94, -1.61], ["Ta", -8.18, -14.63, -4.92], ["Ta", -6.5, -12.98, -6.52], ["Ta", -4.87, -11.42, -8.22], ["Ta", -3.25, -9.75, -9.89], ["Ta", -8.12, -17.92, -1.59], ["Ta", -6.52, -16.23, -3.29], ["Ta", -4.87, -14.62, -4.93], ["Ta", -3.22, -13.03, -6.61], ["Ta", -1.63, -11.39, -8.25], ["Ta", -4.89, -17.88, -1.65], ["Ta", -3.24, -16.23, -3.31], ["Ta", -1.55, -14.58, -4.98], ["Ta", -0.04, -16.16, -3.25], ["Ta", -16.22, -9.69, -6.52], ["Ta", -14.65, -8.11, -8.22], ["Ta", -14.59, -11.31, -4.9], ["Ta", -12.94, -9.8, -6.57], ["Ta", -11.43, -8.13, -8.26], ["Ta", -12.97, -12.98, -3.33], ["Ta", -11.3, -11.36, -4.88], ["Ta", -8.13, -8.12, -8.24], ["Ta", -6.47, -6.47, -9.88], ["Ta", -13.01, -16.26, 0.0], ["Ta", -11.46, -14.59, -1.6], ["Ta", -9.73, -13.03, -3.24], ["Ta", -8.12, -11.39, -4.91], ["Ta", -6.48, -9.76, -6.56], ["Ta", -4.84, -8.12, -8.18], ["Ta", -3.3, -6.51, -9.83], ["Ta", -11.32, -17.83, 1.68], ["Ta", -9.78, -16.23, -0.01], ["Ta", -8.06, -14.59, -1.56], ["Ta", -6.46, -12.99, -3.26], ["Ta", -4.84, -11.38, -4.9], ["Ta", -3.21, -9.81, -6.56], ["Ta", -8.14, -17.88, 1.6], ["Ta", -6.5, -16.24, 0.02], ["Ta", -4.84, -14.6, -1.62], ["Ta", -3.18, -13.0, -3.31], ["Ta", -1.57, -11.4, -4.95], ["Ta", -3.26, -16.24, -0.01], ["Ta", -1.62, -14.58, -1.59], ["Ta", 0.01, -16.22, 0.03], ["Ta", -14.52, -8.18, -4.88], ["Ta", -13.03, -6.51, -6.56], ["Ta", -14.61, -11.47, -1.7], ["Ta", -12.97, -9.75, -3.24], ["Ta", -11.38, -8.13, -4.92], ["Ta", -9.74, -6.54, -6.58], ["Ta", -12.99, -12.96, 0.02], ["Ta", -11.36, -11.38, -1.7], ["Ta", -9.7, -9.72, -3.28], ["Ta", -8.11, -8.09, -4.92], ["Ta", -6.49, -6.51, -6.6], ["Ta", -4.86, -4.83, -8.2], ["Ta", -13.0, -16.21, 3.34], ["Ta", -11.41, -14.59, 1.65], ["Ta", -9.77, -12.98, 0.02], ["Ta", -8.11, -11.38, -1.64], ["Ta", -6.48, -9.75, -3.28], ["Ta", -4.89, -8.17, -4.96], ["Ta", -3.23, -6.5, -6.54], ["Ta", -9.76, -16.25, 3.28], ["Ta", -8.11, -14.61, 1.64], ["Ta", -6.49, -12.96, 0.02], ["Ta", -4.81, -11.34, -1.63], ["Ta", -3.2, -9.71, -3.3], ["Ta", -1.55, -8.21, -5.0], ["Ta", -4.83, -14.6, 1.62], ["Ta", -3.18, -12.98, 0.04], ["Ta", -1.59, -11.33, -1.61], ["Ta", -14.54, -11.3, 1.66], ["Ta", -1.64, -14.67, 1.7], ["Ta", 1.63, -14.65, 1.69], ["Ta", -16.26, -6.45, -3.33], ["Ta", -12.96, -6.49, -3.29], ["Ta", -11.32, -8.09, -1.66], ["Ta", -9.73, -6.46, -3.3], ["Ta", -8.08, -4.9, -4.95], ["Ta", -12.97, -12.99, 3.33], ["Ta", -11.41, -11.31, 1.66], ["Ta", -9.75, -9.75, 0.01], ["Ta", -8.08, -8.1, -1.62], ["Ta", -6.44, -6.51, -3.29], ["Ta", -4.9, -4.84, -4.94], ["Ta", -11.37, -14.56, 4.97], ["Ta", -9.8, -12.99, 3.27], ["Ta", -8.14, -11.34, 1.68], ["Ta", -6.5, -9.74, -0.01], ["Ta", -4.83, -8.09, -1.63], ["Ta", -1.62, -4.85, -4.93], ["Ta", -9.79, -16.25, 6.55], ["Ta", -8.16, -14.64, 4.89], ["Ta", -6.48, -13.05, 3.33], ["Ta", -4.91, -11.37, 1.67], ["Ta", -3.22, -9.73, 0.02], ["Ta", -1.61, -8.13, -1.62], ["Ta", -4.82, -14.66, 4.96], ["Ta", -1.63, -11.31, 1.7], ["Ta", 0.01, -9.77, 0.07], ["Ta", -1.57, -14.65, 4.96], ["Ta", -0.03, -12.94, 3.31], ["Ta", 1.62, -11.34, 1.71], ["Ta", -14.62, -4.91, -1.66], ["Ta", -14.6, -8.15, 1.64], ["Ta", -13.01, -6.53, 0.0], ["Ta", -11.36, -4.9, -1.63], ["Ta", -11.48, -8.24, 1.59], ["Ta", -9.76, -6.51, 0.02], ["Ta", -8.06, -4.87, -1.6], ["Ta", -6.49, -3.24, -3.27], ["Ta", -9.79, -9.7, 3.28], ["Ta", -8.12, -8.1, 1.65], ["Ta", -6.43, -6.51, 0.06], ["Ta", -4.82, -4.93, -1.65], ["Ta", -3.23, -3.27, -3.27], ["Ta", -11.35, -14.6, 8.18], ["Ta", -9.63, -13.01, 6.62], ["Ta", -8.12, -11.37, 4.91], ["Ta", -6.52, -9.69, 3.35], ["Ta", -4.87, -8.23, 1.66], ["Ta", -1.63, -4.98, -1.63], ["Ta", -8.1, -14.72, 8.21], ["Ta", -4.93, -11.38, 4.98], ["Ta", -3.29, -9.81, 3.3], ["Ta", -1.6, -8.17, 1.72], ["Ta", 0.01, -6.48, 0.09], ["Ta", -3.27, -12.98, 6.57], ["Ta", -1.63, -11.33, 4.98], ["Ta", 0.01, -9.73, 3.35], ["Ta", 0.03, -12.92, 6.61], ["Ta", 1.68, -11.34, 4.9], ["Ta", -14.61, -4.92, 1.68], ["Ta", -12.98, -6.54, 3.29], ["Ta", -11.44, -4.81, 1.56], ["Ta", -9.74, -3.24, -0.04], ["Ta", -12.98, -9.73, 6.57], ["Ta", -11.31, -8.04, 4.98], ["Ta", -8.11, -4.88, 1.64], ["Ta", -6.46, -3.24, 0.0], ["Ta", -11.27, -11.33, 8.11], ["Ta", -9.65, -9.63, 6.55], ["Ta", -8.24, -7.94, 4.79], ["Ta", -4.87, -4.78, 1.65], ["Ta", -3.21, -3.27, 0.01], ["Ta", -7.96, -11.25, 8.11], ["Ta", -4.76, -8.09, 4.89], ["Ta", -3.3, -6.47, 3.21], ["Ta", -1.63, -4.86, 1.66], ["Ta", 0.04, -3.24, 0.01], ["Ta", 0.04, -6.52, 3.34], ["Ta", -13.04, -3.21, 3.28], ["Ta", -12.94, -6.5, 6.59], ["Ta", -11.38, -4.85, 4.95], ["Ta", -9.77, -3.3, 3.27], ["Ta", -8.12, -1.66, 1.67], ["Ta", -8.21, -5.0, 4.84], ["Ta", -6.51, -3.29, 3.33], ["Ta", -4.89, -1.61, 1.64], ["Ta", -14.54, -21.0, -1.61]]}, "run_times": ["relaxations with the learned potential PET-MAD, and not DFT, 4 runs (200 atoms): 34 to 104 s each on 4 vCPUs (AMD EPYC).", "PBEsol relaxation, in VASP, 5 runs (200 atoms): 259 to 3,776 s each on 32 vCPUs (AMD EPYC).", "r²SCAN single point with optical matrix elements, in VASP, 6 runs (200 atoms): 2,984 to 4,684 s each on 32 vCPUs (AMD EPYC, Intel Xeon).", "PBEsol single point with optical matrix elements, in VASP, 6 runs (200 atoms): 925 to 2,345 s each on 32 vCPUs (AMD EPYC, Intel Xeon).", "LDA single point with optical matrix elements, in VASP, 6 runs (200 atoms): 1,363 to 2,598 s each on 32 vCPUs (AMD EPYC, Intel Xeon)."]}